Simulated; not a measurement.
{"formula": "KMgPuCl6", "space_group": "P-31c", "property": "band gap", "method": {"name": "HSE06, without phonons or spin–orbit coupling", "program": "dft", "known_error": "We have no test on such magnets, and in our tests on four magnetic dioxides of actinides HSE06 missed the measured gap by 0.3 eV on average."}, "notes": ["The least direct gap is taken within one spin.", "Spin–orbit coupling, which is left out, splits a partly filled f shell, and may change this gap markedly.", "The remaining notes are on the crystal's structure and ground state.", "A partly filled 5f shell has several states in r²SCAN, and a calculation can end in one that is up to 0.1 eV per atom above the lowest, with another gap and another ranking of the magnetic orders.", "r²SCAN puts the filled 5f levels of plutonium too high and the empty ones too low, so the real gap may be much wider than r²SCAN's, as it was by 1.5 to 2 eV in our tests of three dioxides.", "r²SCAN+rVV10 can choose the wrong magnetic order, or give one to a crystal that really has none."], "caution": "The crystal's structure or ground state is in some doubt; see the notes after the results.", "structure": {"cell": {"a": 6.846, "c": 12.917}, "sites": [["K", "2b", 0, 0, 0], ["Mg", "2c", "1/3", "2/3", 0.25], ["Pu", "2d", "2/3", "1/3", 0.25], ["Cl", "12i", 0.0242, 0.3799, 0.1373]], "relaxed_in": "r²SCAN+rVV10", "starting_structure": "a calculated one from the Alexandria database"}, "values": {"band_gap_eV": 3.62, "gap_type": "indirect", "valence_top_at": "Γ", "conduction_bottom_at": "M", "least_direct_gap_eV": 3.67, "least_direct_gap_at": "Γ", "band_gap_with_spin_orbit_eV": null}, "ground_state": {"method": "r²SCAN+rVV10", "program": "dft", "energy_above_hull_meV_per_atom": 49, "band_gap_eV": 1.1, "band_gap_with_spin_orbit_eV": 0.96, "magnetic_order": "ferromagnetic", "kind_of_order_is_decided_in_this_method": false}, "notes_on_the_results": {"notes": ["Both edges belong to the majority spin.", "HSE06 with spin–orbit coupling isn't set up here for magnets. The change that the coupling makes in r²SCAN+rVV10 would leave a gap of 3.48 eV, but what it does to this partly filled shell there needn't hold in HSE06.", "The remaining notes are on the crystal's structure and ground state.", "The ground state's moments on plutonium are the spins alone, without the orbital moments that spin–orbit coupling brings. The real moments on plutonium, and their order, may be quite different, or they may vanish.", "The magnetic order is undecided, since the lowest states are too close to rank with confidence.", "A distortion to a lower symmetry strains the crystal by up to 0.2% and shifts atoms by up to 0.02 Å, which is averaged out in the structure that is given."]}, "run_times": {"this_property": ["HSE06 single point with band energies (18 atoms, 18 k-points, bands at 4 k-points, spin-polarised): 14 min on 16 vCPUs (Intel Xeon).", "HSE06 single point with band energies (18 atoms, 18 k-points, bands at 4 k-points, spin-polarised): 20 min on 32 vCPUs (Intel Xeon).", "PBEsol+U single point, 2 runs (18 atoms, 9 k-points, spin-polarised): 22 to 27 s each on 4 vCPUs (Intel Xeon).", "PBEsol+U search for the lowest filling of the orbitals (18 atoms, 9 k-points, spin-polarised, light settings): 3.4 min on 4 vCPUs (Intel Xeon).", "Together these used 15 vCPU-hours."]}}